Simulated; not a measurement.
{"film": "amorphous In–Zn oxide (In:Zn = 1:1)", "defect": "an oxygen vacancy", "method": "Plane-wave PAW DFT in VASP 6.6.1, with the potentials In_d, Ga_d_GW, Zn, O and H, at 450 eV, in a periodic amorphous cell of about 72 metal atoms, made self-consistent at the one k-point (¼, ¼, ¼). Each run begins with a rough one in PBEsol, which in a charged cell gives a BRMIX warning, as it starts from neutral atoms. Every run is a single point at a structure that r²SCAN relaxed in our DFT code, in a cell that a learned potential had quenched. A defect's structure is a minimum from a search about one site. It needn't be the lowest there, nor its charge the stable one. The cell has one defect for about 100 O, and a uniform background cancels any charge. Its O are matched to the perfect film's by the least movement, which also names any vacant site, and a distance from the defect is from the nearest of that site and its H. The O K edge is the absorption of X-rays by one O's 1s electron, in the dipole approximation, as the mean of three polarisations. The cell is made self-consistent, without spin, with a whole 1s electron or half of one taken from that O and from the cell, in the meta-GGA r²SCAN or LAK. With that density held, the empty levels are found at four special k-points. A line's energy is its level, plus the cost in total energy of the whole hole in the same functional, plus one constant for each method, which puts crystalline ZnO's highest peak at 537.6 eV, the median of seven published spectra, which span 1.1 eV. Lines are Gaussians, 1 eV wide at half height, and there are no vibrations or excitations of a second electron. Everything is for 528 to 548 eV. The edge is where the cross-section first reaches 0.25 Mb, the mean energy is weighted by it, and a peak is a maximum that stands out by 3% of the highest. An initial-state shift is the depth of r²SCAN's 1s level with no hole, less the mean in the perfect cell. For that, the levels of the half of the atoms that lie furthest from the defect are aligned with the perfect cell's. The O is the hydroxyl's, or at a vacancy the one within 4 Å whose level the vacancy changes most, up or down. It's compared with the O at the same site of the perfect film. A film's spectrum would be the mean over all its O. In, Ga and Zn count as bonded to O within 2.65, 2.35 and 2.5 Å, and to H within 2.45, 2.2 and 2.25, and H to O within 1.3.", "film's_making": "The film is modelled by 7 cubic, periodic and stoichiometric cells of 162 atoms, with no surface and no hydrogen of their own. A learned potential cooled each from a melt, at 10 K/ps from 1,900 to 700 K, at no pressure. 5 more of this film's cells were dropped for beginning to crystallise. r²SCAN relaxed the cells to zero pressure, though a cube keeps a shear stress of about 1 GPa, and aged them: it put a vacancy (neutral, and +2) or a proton at each O, or a hydride beside each metal atom, relaxed, undid that and relaxed again, and kept any form that was over 0.04 eV lower with no O–O or metal–metal bond. A wider search can still find lower ones. A sputtered or ALD film isn't made so, and its structure may differ.", "known_errors": "At three sites in r²SCAN with a whole hole, a 3×3×3 mesh in place of the four k-points changed the cross-section by 1% on average, and moved the edge and peaks by at most 0.1 eV, though a faint peak can come or go. No larger cell was tried, and no second code has repeated a spectrum.", "lab_check": "Six measured peaks of crystalline β-Ga₂O₃, In₂O₃ and Mg(OH)₂ were compared with our nearest ones. On the scale that we had fixed beforehand, from the highest peaks of ZnO and MgO, r²SCAN's with a whole hole were 1.0 eV off on average, or 30% of the peaks' spacing, which misses our bar of 15%. That matched different peaks of MgO, so after seeing the spectra we set the scale here on ZnO alone. On it the miss is 0.5 eV (15%) with a whole hole in either functional, which is no fresh test. Half a hole does as well on the oxides, but gives no separate first peak in the hydroxide. The heights weren't checked, and we found no measured spectrum of a film like these or of a defect.", "series": "O K edges: oxygen vacancies in amorphous In–Zn oxide (In:Zn = 1:1)", "cell": {"name": "cell 1, site 76", "atoms_with_no_defect": "In36 Zn36 O90", "side_Å": 12.82, "film's_density_g/cm³": 6.32}, "charge": "0", "metals_about_the_vacant_site_in_the_perfect_film": "In2Zn2", "atoms_within_4_Å_of_the_defect_or_described_below,_by_their_numbers_in_this_cell,_xyz_in_Å": "the vacant site: 0.00 0.00 0.00; Zn 65: 0.09 -1.07 1.18; In 7: 1.42 1.26 -0.46; Zn 39: 0.55 -1.41 -1.47; In 12: -1.58 1.43 0.97; O 120: 0.23 2.50 0.89; O 95: -2.73 -0.20 0.18; O 72: -0.57 2.06 -1.80; O 130: 0.47 -2.81 -0.24; O 150: 1.52 -0.16 -2.50; O 85: -1.09 -1.23 -2.63; O 156: 1.73 -1.62 2.05; O 136: -0.77 0.66 3.00; O 118: 3.28 0.34 0.23; O 105: -1.29 -2.15 2.20; Zn 67: -2.78 -0.94 -1.76; In 0: -0.41 0.61 -3.35; In 1: -3.12 -2.16 1.13; O 89: -2.99 2.60 -0.37; Zn 45: 1.88 -3.36 1.02", "about_this_form": ["In r²SCAN this form's highest filled level lies over the conduction edge or within 0.3 eV of it, so in a larger cell the band may take its electrons."], "O": "atom 95", "is": "the most changed O within 4 Å", "neighbours_(and_how_many_O_each_metal_has)": "Zn at 2.04 Å (4 O), Zn at 2.07 Å (4 O), In at 2.15 Å (5 O), In at 2.21 Å (6 O)", "from_the_defect_Å": 2.74, "in_the_perfect_film": "Zn at 2.01 Å (4 O), Zn at 2.05 Å (4 O), In at 2.18 Å (6 O), In at 2.19 Å (6 O)", "moved_from_there_Å": 0.13, "initial-state_shift_in_r²SCAN_eV": 0.04, "of_which_the_change_from_the_perfect_film_eV": 0.28, "absorption_in_the_perfect_film": {"cross-section_in_Mb_at_every_0.5_eV_from_528_eV": {"r²SCAN, whole hole": "0.00 0.00 0.00 0.00 0.01 0.02 0.08 0.20 0.39 0.68 0.92 0.88 0.72 0.65 0.63 0.61 0.65 0.82 1.01 1.00 0.85 0.73 0.68 0.63 0.56 0.57 0.57 0.51 0.44 0.36 0.29 0.27 0.25 0.24 0.25 0.28 0.31 0.36 0.39 0.41 0.46", "r²SCAN, half a hole": "0.00 0.00 0.00 0.01 0.03 0.07 0.15 0.25 0.44 0.71 0.90 0.83 0.72 0.71 0.68 0.65 0.69 0.90 1.09 1.14 1.04 0.97 0.91 0.78 0.76 0.79 0.76 0.68 0.56 0.45 0.38 0.32 0.30 0.30 0.31 0.33 0.36 0.39 0.42 0.48 0.50", "LAK, whole hole": "0.00 0.00 0.00 0.00 0.01 0.03 0.09 0.20 0.40 0.69 0.91 0.88 0.72 0.64 0.59 0.59 0.64 0.81 0.98 0.95 0.80 0.69 0.66 0.61 0.54 0.55 0.55 0.50 0.44 0.35 0.28 0.26 0.24 0.24 0.25 0.28 0.31 0.36 0.39 0.40 0.44"}, "peaks_in_eV_(and_Mb)": {"r²SCAN, whole hole": "533.2 (0.94), 537.2 (1.03)", "r²SCAN, half a hole": "533.1 (0.91), 537.4 (1.15), 540.5 (0.79)", "LAK, whole hole": "533.1 (0.93), 537.1 (1.00)"}, "edge_eV": {"r²SCAN, whole hole": 531.66, "r²SCAN, half a hole": 531.49, "LAK, whole hole": 531.65}, "mean_energy_eV": {"r²SCAN, whole hole": 538.4, "r²SCAN, half a hole": 538.59, "LAK, whole hole": 538.38}}, "absorption_with_the_defect": {"cross-section_in_Mb_at_every_0.5_eV_from_528_eV": {"r²SCAN, whole hole": "0.00 0.00 0.00 0.00 0.01 0.05 0.14 0.33 0.51 0.67 0.81 0.82 0.74 0.66 0.59 0.59 0.66 0.78 0.94 0.95 0.86 0.77 0.72 0.62 0.52 0.52 0.51 0.46 0.40 0.35 0.30 0.25 0.23 0.23 0.25 0.27 0.30 0.33 0.35 0.38 0.45", "r²SCAN, half a hole": "0.00 0.00 0.00 0.02 0.06 0.12 0.26 0.43 0.56 0.74 0.85 0.80 0.74 0.72 0.67 0.66 0.70 0.86 1.05 1.10 1.05 1.02 0.93 0.76 0.72 0.71 0.67 0.59 0.50 0.43 0.35 0.30 0.29 0.29 0.31 0.32 0.34 0.35 0.37 0.45 0.51", "LAK, whole hole": "0.00 0.00 0.00 0.00 0.02 0.05 0.15 0.33 0.51 0.68 0.81 0.81 0.73 0.64 0.55 0.57 0.66 0.78 0.92 0.91 0.81 0.73 0.69 0.59 0.50 0.50 0.49 0.44 0.39 0.34 0.29 0.25 0.23 0.23 0.25 0.27 0.29 0.32 0.35 0.38 0.45"}, "peaks_in_eV_(and_Mb)": {"r²SCAN, whole hole": "533.2 (0.83), 537.2 (0.97)", "r²SCAN, half a hole": "533.0 (0.85), 537.4 (1.10)", "LAK, whole hole": "533.2 (0.82), 537.2 (0.93)"}, "edge_eV": {"r²SCAN, whole hole": 531.31, "r²SCAN, half a hole": 530.96, "LAK, whole hole": 531.29}, "mean_energy_eV": {"r²SCAN, whole hole": 538.22, "r²SCAN, half a hole": 538.31, "LAK, whole hole": 538.21}}, "change_from_the_perfect_film_eV": {"edge": {"r²SCAN, whole hole": -0.35, "r²SCAN, half a hole": -0.53, "LAK, whole hole": -0.36}, "mean energy": {"r²SCAN, whole hole": -0.17, "r²SCAN, half a hole": -0.28, "LAK, whole hole": -0.17}}, "run_times": ["r²SCAN ground state, with core levels and field gradients, in VASP, 2 runs (161 to 162 atoms): 546 to 729 s each on 16 vCPUs (AMD EPYC, Intel Xeon).", "r²SCAN single point with a core hole, and its absorption at that density, in VASP, 2 runs (161 to 162 atoms): 939 to 1,437 s each on 16 vCPUs (AMD EPYC, Intel Xeon).", "r²SCAN single point with half a core hole, and its absorption at that density, in VASP, 2 runs (161 to 162 atoms): 1,973 to 2,304 s each on 16 vCPUs (AMD EPYC).", "LAK single point with a core hole, and its absorption at that density, in VASP, 2 runs (161 to 162 atoms): 1,902 to 2,161 s each on 16 vCPUs (Intel Xeon).", "LAK ground state, with core levels and field gradients, in VASP, 2 runs (161 to 162 atoms): 674 to 934 s each on 16 vCPUs (AMD EPYC)."]}